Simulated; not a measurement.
{"film": "IrSi", "face": "IrSi(011)", "precursor": "IrH(PF3)4", "co_reactants": ["Si2Cl6", "H2"], "about": "A calculated cycle of thermal atomic layer deposition (ALD), in growth on one face of the film itself, so it says nothing of nucleation on another material. Its values are calculated, and use a measurement only where they say so. The precursor and the process may never have been tried, and volatility wasn't calculated. * marks an adsorbed species, (g) a gas and (s) a solid. Formulas show which atoms are joined, and no multiple bonds.", "caveat": "In rev-vdW-DF2's tests of this slab with Cl, CO and an adatom, a finer k-mesh than the energies' moved an energy of adsorption by up to 0.03 eV (1.6%), and more held layers by 0.07 eV (4.1%), where the percentages are of those energies' mean size.", "series": ["Thermal ALD on IrSi(011) with Si2Cl6 and then H2, in which the metal's precursor changes", "Thermal ALD on IrSi(011) from IrH(PF3)4, in which the co-reactant changes", "Thermal ALD from IrH(PF3)4 and Si2Cl6 and then H2, in which the film or its face changes"], "conditions": "IrH(PF3)4 at 10 Pa for 2 s, then Si2Cl6 at 100 Pa for 10 s, then H2 at 100 Pa for 10 s, each followed by 5 s in vacuum.", "method": {"slab": "The slab was cut from the crystal at rev-vdW-DF2's lattice (a = 5.556, b = 3.295, c = 6.265 Å), and is 7.4 Å thick, with its lowest 50% of atoms held and Si outermost. In rev-vdW-DF2 it had the lowest surface energy, by only 1 to 3%, of 38 endings of 9 low-index faces that aren't polar, each in its smallest cell, at chemical potentials midway between those of the film's equilibria with its two neighbouring solids.", "dft": "Plane-wave PAW DFT in our DFT code. Each adsorbed fragment and each step was calculated alone on a slab about 11 to 14 Å wide. Learned potentials proposed poses and paths, and rev-vdW-DF2 gave the structures and the adsorbates' harmonic vibrations. r²SCAN+rVV10, optB88-vdW and RPBE are single points on those. optB88-vdW is close kin to rev-vdW-DF2, so their agreement shows little. RPBE has no dispersion, and can leave a molecule unbound on those structures, which acts as a false barrier to its landing, so its kinetics means little for bulky precursors.", "network": "The steps were listed by rule: the loss of each ligand, the scissions of small fragments, chosen transfers of H and of ligands, and the ways to volatile products. A step outside that list may be faster. A metal complex or silane that any of our cycles doses is taken only in the pose in which it lands, even where a step makes it on the face. Some have a form that is lower by 0.2 to about 2 eV, so such a step can be far too slow.", "rates": "Harmonic transition-state theory, on the adsorbates' own modes less a saddle's lowest, with those under 50 cm⁻¹ raised to that, and ideal gases with their full entropy. There's no tunnelling, and equivalent paths count once. Diffusion and a molecule's landing in its adsorbed state are assumed to have no barrier. An atom joins or leaves a solid, with no barrier, as a bare adatom. On a flat face a lone one usually lies well above the solid, so the last ligand may leave more easily at a real step or island. A metal atom can also do so with one of the face's O, as at a kink, and in a further run with one halogen. Either can give etching, which may or may not be real. Where DFT's layers of a compound film's own elements, or of Al or Zn, gather into islands, atoms also pass straight between those and the solids, which can speed etching as well as growth, though a step's values are a lone adatom's. Other atoms first have to leave theirs.", "simulation": "Our own mean-field rate equations, with 15 sites a nm² and nothing fitted to measurements, ran from the clean face for up to 100 cycles. Residues can go on building up for thousands, so even a growth that isn't marked as still changing may later fall, or stop. By-products never return, one with a metal, Si or B but no C or H leaves no faster than its vapour pressure in that functional allows (where it isn't also a reactant, and the calculated solids and 100 Pa of O2 can make it up; RPBE's is often many powers of ten above the others', and can give false etching), and the face keeps its structure. In a cycle, residues stay on top and block the face, and a solid that their chemical potentials favour is only noted. The precursor was also run by itself, on the steps that all its cycles on this face share, and once more with its metal's carbides, nitrides, oxides and phosphides free to grow and one atomic layer of the film within reach. Any carbon of its own can also become graphite, with no barrier, in a third such run, and in no other. In those three its own O, and its N except on a nitride, are crowded as its other fragments are. No other solid has a surface of its own, so the model can miss the growth of an oxide that ends a real window. The cycles ended sooner only where they repeated exactly, or were very slow to integrate. Any others are marked as still changing if their deposit varied by over 5% plus 0.005 atoms a nm² in the last 30, unless they swing. A swing's mean can depend on the time steps. The metal and each calculated compound of the film's two elements can grow, with no barrier to nucleation or to mixing, though a bare metal atom reaches a compound only through its pure solid, and one atomic layer of the earlier film can react in each cycle, or in the whole of a reactant's run by itself. Many windows rest on that depth. Si or B that nothing takes up stays adsorbed, so its dose limits itself by assumption. Bare foreign adatoms that are under 1e-20 a site name no solid, unless the face also holds islands of them, or bare carbon chains. A gas whose solids weren't calculated is assumed to have another halide's vapour pressure: IrCl3 takes IrI3's. In rev-vdW-DF2 at 300 °C, 37 pairs of one metal's like chlorides, bromides and iodides, of which at least one was under 100 Pa, differed by a mean 0.8 powers of ten (6% of the free energy of vaporisation), and Mo's and Rh's fluorides by up to 4.", "crowding": "A fragment's binding weakens as in DFT's layers of it, or of one with the same two or more atoms other than H, and steeply beyond the densest, which a small cell can make too sharp for a large ligand. Any other, and NH3, is raised by the layer's spreading pressure times its van der Waals footprint, and if it's volatile by at most its binding. Any attraction in DFT's layers is left out, unless single atoms gather into islands. A gas with a calculated vapour pressure counts as volatile above 1e-4 Pa, a sharp switch that can itself start or stop the growth. Only this cycle's own layers lend their curves, so another cycle on this face may crowd the same fragment differently. A molecule that may lie on top of the layer takes almost no room, so one that evaporates slowly can pile up past a layer. A metal complex's saddle is raised as its reactants are, and any other by the mean of its two sides. There are no hydrogen bonds between unlike species, so NH3 and H2O are hindered too much. In 5678 of our rev-vdW-DF2 calculations of a fragment or a saddle in a layer of another, made after this rule was chosen, the mean rise was 0.52 eV, and 0.80 eV by this rule, whose mean error was 0.50 eV (77% of the rises' mean size). 40% of those layers were of O, CO, Cl or F, and 75% on pure metals. A full layer can jam, since a step's products need their whole size in it, which can give a false lack of growth. Growth can be very sensitive to those sizes: making one residue 7% smaller cut one cycle's a hundredfold, and giving fragments that differ only in H their own sizes, in place of one, moved some onsets by over 200 K, in several functionals alike. The model also assumes that H crowds only H, that bare metal atoms crowd only each other, that a co-reactant's own O, N, halogen, Si, B, Al or Zn species crowd only each other (but for O beside a halide or oxide precursor), and that all the rest crowd each other. In DFT's layers those groups do crowd each other. The assumption stands in for a real layer's defects and for reactions on top of it, so the groups' amounts can add up to more than a real face holds. One further run has a single group."}, "checks_against_measurements": ["This model missed our pass mark against published processes (70% of each outcome right, and temperatures within 50 K, better than guessing their median and 75% in order). So did an earlier version, whose cases guided its changes. It ran at its own doses, on flat faces, and is fitted to no case, but wasn't built blind to any. Growth counted, self-limited or not, at any temperature that the paper tried, unless one foreign solid stayed favoured. The figures are rev-vdW-DF2's. Its new cases are too few for a pass. Of 6 processes that grew the metal, it grew it in 3, but all of those are just old cases with one more dose. In 6 that grew an oxide or a nitride, it grew no metal, but nothing else either. For 7 precursors, its temperatures of decomposition were a mean 219 K from the published ones (42% of the absolute temperature; +162 K with its sign), or 120 K (23%; +40 K) if their carbon can become graphite, against 85 K for guessing their median. Many of the published ones are only upper bounds, and one is disputed. On the old cases, which are no test of the changes, it grew the metal in 19 of the 24 that did (RPBE in 4, and rev-vdW-DF2 in 2 if every adsorbate crowds every other), and wrongly in 3 of the 11 that didn't. It was off by 78 K (16%; +58 K) in 18 lowest reported temperatures of growth, against 47 K for guessing, and by 267 K (50%; +255 K) in 8 of decomposition, or 126 K (24%; +37 K) with graphite, against 86 K. Temperatures outside 50 to 650 °C count as those ends, and without graphite 9 of the 15 precursors didn't decompose below 650 °C. Most of the processes that grew the metal burn the ligands of Ru, Rh or Ir, and none confirms the model's growth from a chloride, or of a silicide or an aluminide.", "Against the tabulated enthalpies of 26 whole reactions of 12 precursors (halides, carbonyls and RuO₄), for each molecule of precursor, the mean absolute error was 1.57 eV (47% of the mean size) in rev-vdW-DF2, 1.59 (47%) in r²SCAN+rVV10, 1.94 (57%) in optB88-vdW and 1.76 (52%) in RPBE. Every one was too far uphill in every method, so the methods' spread doesn't show this error. VASP repeated three of them in all but RPBE, and was a further 0.05 to 0.36 eV uphill (2% to 13% of the error). In rev-vdW-DF2, 93 differences between them of over 0.3 eV (5.1 on average) were 15% off, and 95% had the right sign. So rev-vdW-DF2 missed our pass mark (0.5 eV and 15%). For 3 that burn two precursors' ligands, the mean absolute error was 5.53 eV (8.9% of the mean size) in rev-vdW-DF2, 4.46 (7.1%) in r²SCAN+rVV10, 5.67 (9.1%) in optB88-vdW and 4.88 (7.8%) in RPBE. So rev-vdW-DF2 missed our pass mark (the same).", "Against 15 barriers of small molecules on Ru, Rh, Ir and NiAl, derived from measurements (three are those of functionals that match molecular beams, one of them RPBE), the mean absolute error was 0.41 eV (46% of the mean size) in rev-vdW-DF2, 0.50 (55%) in r²SCAN+rVV10, 0.35 (39%) in optB88-vdW and 0.16 (18%) in RPBE. On average rev-vdW-DF2 put the 7 from the gas 0.56 eV (77%) too low, the 5 splittings on the surface 0.29 eV (31%) too low and the 3 recombinations 0.28 eV (22%) too high. In rev-vdW-DF2, 29 differences between them of over 0.2 eV (0.87 on average) were 58% off, and 86% had the right sign. So rev-vdW-DF2 missed our pass mark (0.2 eV and 25%, with differences under 50% off and 85% right in sign). RPBE met it. Trends between faces are barely tested. No measured case had a halogen, a precursor or a large ligand, or was on Mo or a silicide.", "Against 9 binding energies of H, O and small molecules on Ru, Rh and Ir, derived from measurements, the mean absolute error was 0.33 eV (29% of the mean size) in rev-vdW-DF2, 0.49 (43%) in r²SCAN+rVV10, 0.33 (29%) in optB88-vdW and 0.29 (25%) in RPBE. In rev-vdW-DF2, all of them were too strong. RPBE's error is mostly that of NH₃ and two alkanes, which it binds too weakly or not at all. In rev-vdW-DF2, 7 differences between them of over 0.2 eV (0.61 on average) were 25% off, and 100% had the right sign. So rev-vdW-DF2 missed our pass mark (0.2 eV and 25%, with differences under 50% off and 85% right in sign). Trends between faces are barely tested. No measured case had a halogen, a precursor or a large ligand, or was on Mo or a compound."], "this_network": {"fragments": 64, "steps": {"with a saddle": 66, "with no saddle on their lowest proposed path": 10, "with an estimated top": 7, "dropped, since a fragment of theirs falls apart by itself": 2}, "layers": 11}, "how_steps_are_given": "Each functional's list is the reaction energy and the barrier (electronic, in eV), and log10 of the rate constant per second at 200, 300 and 400 °C. All are for the bare face, and count from reactants that lie apart, so crowding changes them. A rate is the constant times each reactant's coverage, and a landing's is for one site at its dose's pressure. The bonds and the prefactor are rev-vdW-DF2's, and the prefactor goes with the electronic barrier at 300 °C. The lists of fastest steps rank only scissions, chosen transfers and desorption, and not additions or most other reverse steps, which may be faster.", "cycle": {"simulation": "rev-vdW-DF2's at 600 °C", "outcome": "self-limited growth", "its last cycle's balance for each Ir atom, to two figures, without traces but with side reactions, which an endless supply of gas can make huge": "IrH(PF3)4(g) + 1.8 Si2Cl6(g) + 3 H2(g) → 0.0084 Ir3Si4(s) + 0.013 Ir4Si5(s) + 0.92 IrSi(s) + 3.8 PF3(g) + 2.2 SiCl2(g) + 0.34 SiF2(g) + 6.3 HCl(g) + 0.24 PH3(g)", "route": "One closed route along that cycle's net flows, for one unit of IrSi. Others run beside it, so its net reaction needn't be the balance.", "net": {"reaction": "IrH(PF3)4(g) + 1/2 Si2Cl6(g) + H2(g) → IrSi(s) + 4 PF3(g) + 3 HCl(g)", "electronic energy, and free energy at 200, 300 and 400 °C with each gas at 1 bar, in eV": {"rev-vdW-DF2": [2.85, -0.78, -1.47, -2.15], "r²SCAN+rVV10": [3.88, 0.25, -0.44, -1.12], "optB88-vdW": [3.04, -0.59, -1.28, -1.96], "RPBE": [2.4, -1.23, -1.92, -2.6]}, "agreement": "The functionals agree on the sign at 300 °C, where they differ by up to 1.48 eV, or 116% of its mean size.", "by_other_methods": {"about": "Enthalpy at 298 K, partly from measurement. The gases and the solid's free atoms are in each method, in Gaussians, with rev-vdW-DF2's vibrations. The atoms condense by their elements' measured enthalpies of sublimation (CRC Handbook, 2000), and a compound forms from its elements in rev-vdW-DF2. It has no spin–orbit coupling, whose lowering of a heavy atom would put deposition further downhill. No rate or simulation uses it. Against the tabulated enthalpies of 12 reductions of gaseous halides and oxides by H₂, the mean absolute error was 0.46 eV (20% of the mean size) in ωB97M-V, 0.55 (23%) in ωB97M(2) and 0.35 (15%) in CCSD(T). So ωB97M-V missed our pass mark (0.5 eV and 15%). On the 26 reactions by which the slabs' methods were checked, the mean absolute error was 0.72 eV (21% of the mean size) in ωB97M-V, 0.85 (25%) in ωB97M(2) and 0.32 (9.4%) in CCSD(T). On the 3 that burn ligands, the mean absolute error was 1.68 eV (2.7% of the mean size) in ωB97M-V, 1.68 (2.7%) in ωB97M(2) and 0.32 (2.1%) in CCSD(T) (on the 1 that gave a value). No scored case had Rh or Ir.", "enthalpy_at_25_°C_eV": {"CCSD(T)": 3.27, "ωB97M-V": 3.23, "ωB97M(2)": 3.85}}}, "doses": [{"dose": "IrH(PF3)4", "sum": "IrH(PF3)4(g) + Si* → IrSi(s) + 4 PF3(g) + 1/2 H2(g)", "steps": [{"step": "IrH(PF3)4(g) → IrH(PF3)4*", "rev-vdW-DF2": [-0.95, 0.0, 3.5, 3.5, 3.5], "r²SCAN+rVV10": [-1.25, 0.0, 3.5, 3.5, 3.5], "optB88-vdW": [-1.18, 0.0, 3.5, 3.5, 3.5], "RPBE": [0.7, 0.7, -10.7, -9.2, -8.1]}, {"step": "IrH(PF3)4* → IrH(PF3)3* + PF3*", "rev-vdW-DF2": [-1.87, 0.24, 10.7, 11.1, 11.3], "r²SCAN+rVV10": [-2.17, 0.16, 11.6, 11.8, 12.0], "optB88-vdW": [-1.62, 0.36, 9.5, 10.1, 10.5], "RPBE": [-1.73, 0.43, 8.7, 9.4, 9.9], "bonds_at_the_saddle": "Ir–P 2.98 Å", "log10_prefactor": 13.2}, {"step": "IrH(PF3)3* → Ir(PF3)3* + H*", "rev-vdW-DF2": [-0.4, 0.01, 13.0, 13.0, 13.1], "r²SCAN+rVV10": [-0.59, 0.0, 13.0, 13.1, 13.1], "optB88-vdW": [-0.32, 0.02, 12.9, 12.9, 13.0], "RPBE": [-0.36, 0.02, 12.9, 12.9, 13.0], "bonds_at_the_saddle": "Ir–H 2.15 Å", "log10_prefactor": 13.1}, {"step": "Ir(PF3)3* → Ir(PF3)2* + PF3*", "rev-vdW-DF2": [-0.59, 4.7, 6.2, 7.2], "r²SCAN+rVV10": [-0.56, 0.88, 3.6, 5.2, 6.3], "optB88-vdW": [-0.54, 0.74, 5.1, 6.4, 7.4], "RPBE": [-0.31, 0.78, 4.6, 6.0, 7.0], "bonds_at_the_saddle": "Ir–P 3.07 Å", "log10_prefactor": 12.9}, {"step": "Ir(PF3)2* → Ir(PF3)* + PF3*", "rev-vdW-DF2": [0.53, 1.24, -0.5, 1.7, 3.3], "r²SCAN+rVV10": [0.65, 1.41, -2.4, 0.3, 2.1], "optB88-vdW": [0.53, 1.19, 0.0, 2.2, 3.7], "RPBE": [0.44, 1.03, 1.8, 3.6, 5.0], "bonds_at_the_saddle": "Ir–P 2.37 Å", "log10_prefactor": 12.7}, {"step": "Ir(PF3)* → Ir* + PF3*", "rev-vdW-DF2": [0.9, 1.81, -6.7, -3.4, -1.0], "r²SCAN+rVV10": [1.0, 1.99, -8.6, -5.0, -2.4], "optB88-vdW": [0.87, 1.79, -6.5, -3.2, -0.9], "RPBE": [1.01, 2.06, -9.4, -5.6, -2.9], "bonds_at_the_saddle": "Ir–P 3.67 Å", "log10_prefactor": 12.5}, {"step": "PF3* → PF3(g)", "times": "4", "rev-vdW-DF2": [1.3, 1.3, 3.7, 5.9, 7.5], "r²SCAN+rVV10": [1.69, 1.69, -0.4, 2.5, 4.5], "optB88-vdW": [1.26, 1.26, 4.1, 6.3, 7.7], "RPBE": [0.71, 0.71, 10.1, 11.2, 11.9], "log10_prefactor": 17.4}, {"step": "2 H* → H2*", "times": "1/2", "rev-vdW-DF2": [0.66, 1.09, 2.3, 4.3, 5.7], "r²SCAN+rVV10": [0.99, 1.39, -0.9, 1.6, 3.5], "optB88-vdW": [0.51, 0.93, 3.9, 5.7, 6.9], "RPBE": [0.48, 1.01, 3.1, 5.0, 6.3], "bonds_at_the_saddle": "H–H 0.79 Å", "log10_prefactor": 13.9}, {"step": "H2* → H2(g)", "times": "1/2", "rev-vdW-DF2": [0.06, 0.06, 11.8, 11.7, 11.6], "r²SCAN+rVV10": [0.07, 0.07, 11.6, 11.6, 11.5], "optB88-vdW": [0.07, 0.07, 11.7, 11.6, 11.6], "RPBE": [-0.02, 0.0, 12.6, 12.4, 12.2], "log10_prefactor": 12.2}, {"step": "Ir* → Ir(s)", "reaction_energy_eV": {"rev-vdW-DF2": -1.2, "r²SCAN+rVV10": -1.33, "optB88-vdW": -1.1, "RPBE": -1.08}}, {"step": "Ir(s) + Si* → IrSi(s)", "reaction_energy_eV": {"rev-vdW-DF2": -0.79, "r²SCAN+rVV10": -0.95, "optB88-vdW": -0.81, "RPBE": -0.82}}]}, {"dose": "Si2Cl6", "sum": "1/2 Si2Cl6(g) → 3 Cl* + Si*", "steps": [{"step": "Si2Cl6(g) → Si2Cl6*", "times": "1/2", "rev-vdW-DF2": [-0.56, 0.0, 4.7, 4.7, 4.6], "r²SCAN+rVV10": [-0.66, 0.0, 4.7, 4.7, 4.6], "optB88-vdW": [-0.72, 0.0, 4.7, 4.7, 4.6], "RPBE": [0.4, 0.4, -4.2, -3.2, -2.4]}, {"step": "Si2Cl6* → SiCl2SiCl3* + Cl*", "times": "1/2", "rev-vdW-DF2": [-1.86, 0.68, 5.2, 6.4, 7.3], "r²SCAN+rVV10": [-2.12, 0.74, 4.5, 5.9, 6.8], "optB88-vdW": [-1.63, 0.72, 4.8, 6.1, 7.0], "RPBE": [-1.2, 1.11, 0.7, 2.7, 4.1], "bonds_at_the_saddle": "Si–Cl 2.25 Å", "log10_prefactor": 12.4}, {"step": "SiCl2SiCl3* → SiCl3* + SiCl2*", "times": "1/2", "rev-vdW-DF2": [-1.36, 0.38, 8.9, 9.6, 10.1], "r²SCAN+rVV10": [-1.53, 0.55, 7.0, 8.1, 8.8], "optB88-vdW": [-1.33, 0.32, 9.5, 10.1, 10.5], "RPBE": [-1.3, 0.44, 8.2, 9.0, 9.6], "bonds_at_the_saddle": "Si–Si 3.53 Å", "log10_prefactor": 12.9}, {"step": "SiCl3* → SiCl2* + Cl*", "times": "1/2", "rev-vdW-DF2": [-0.67, 0.02, 12.5, 12.5, 12.6], "r²SCAN+rVV10": [-0.78, 0.03, 12.4, 12.4, 12.5], "optB88-vdW": [-0.65, 0.02, 12.5, 12.5, 12.5], "RPBE": [-0.75, 0.05, 12.1, 12.2, 12.3], "bonds_at_the_saddle": "Cl–Si 2.49 Å", "log10_prefactor": 12.7}, {"step": "SiCl2* → SiCl* + Cl*", "rev-vdW-DF2": [-0.03, 0.36, 9.1, 9.8, 10.2], "r²SCAN+rVV10": [-0.03, 0.39, 8.7, 9.4, 10.0], "optB88-vdW": [0.01, 0.38, 8.9, 9.6, 10.1], "RPBE": [-0.24, 0.28, 9.9, 10.4, 10.8], "bonds_at_the_saddle": "Si–Cl 3.60 Å", "log10_prefactor": 12.9}, {"step": "SiCl* → Cl* + Si*", "rev-vdW-DF2": [-0.21, 0.41, 8.2, 9.0, 9.5], "r²SCAN+rVV10": [-0.24, 0.5, 7.3, 8.2, 8.8], "optB88-vdW": [-0.2, 0.36, 8.8, 9.5, 9.9], "RPBE": [-0.13, 0.58, 6.4, 7.5, 8.2], "bonds_at_the_saddle": "Si–Cl 2.14 Å", "log10_prefactor": 12.6}]}, {"dose": "H2", "sum": "3/2 H2(g) + 3 Cl* → 3 HCl(g)", "steps": [{"step": "H2(g) → H2*", "times": "3/2", "rev-vdW-DF2": [-0.06, 0.0, 5.8, 5.7, 5.7], "r²SCAN+rVV10": [-0.07, 0.0, 5.8, 5.7, 5.7], "optB88-vdW": [-0.07, 0.0, 5.8, 5.7, 5.7], "RPBE": [0.02, 0.02, 5.8, 5.7, 5.7]}, {"step": "H2* → 2 H*", "times": "3/2", "rev-vdW-DF2": [-0.66, 0.42, 6.4, 7.2, 7.7], "r²SCAN+rVV10": [-0.99, 0.4, 6.6, 7.3, 7.8], "optB88-vdW": [-0.51, 0.43, 6.4, 7.1, 7.7], "RPBE": [-0.48, 0.53, 5.3, 6.2, 6.9], "bonds_at_the_saddle": "H–H 0.79 Å", "log10_prefactor": 10.9}, {"step": "Cl* + H* → HCl*", "times": "3", "rev-vdW-DF2": [1.39, 1.47, -1.6, 1.0, 2.8], "r²SCAN+rVV10": [1.67, 1.75, -4.6, -1.4, 0.7], "optB88-vdW": [1.33, 1.43, -1.2, 1.3, 3.1], "RPBE": [1.32, 1.55, -2.4, 0.3, 2.2], "bonds_at_the_saddle": "Cl–H 1.55 Å", "log10_prefactor": 13.9}, {"step": "HCl* → HCl(g)", "times": "3", "rev-vdW-DF2": [0.34, 0.34, 10.9, 11.4, 11.7], "r²SCAN+rVV10": [0.39, 0.39, 10.3, 10.9, 11.4], "optB88-vdW": [0.36, 0.36, 10.6, 11.2, 11.6], "RPBE": [0.0, 0.0, 13.0, 13.1, 13.1], "log10_prefactor": 14.4}]}]}, "competing_reactions": {"fastest_steps_of_each_reactant_and_ligand": {"IrH(PF3)4*": [{"step": "IrH(PF3)4* → IrH(PF3)4(g)", "rev-vdW-DF2": [0.95, 0.95, 9.8, 11.3, 12.4], "r²SCAN+rVV10": [1.25, 1.25, 6.5, 8.6, 10.1], "optB88-vdW": [1.18, 1.18, 7.3, 9.3, 10.7], "RPBE": [-0.7, 0.0, 13.0, 13.1, 13.1], "log10_prefactor": 19.6}, {"step": "IrH(PF3)4* → IrH(PF3)3* + PF3*", "values": "as above"}, {"step": "IrH(PF3)4* → Ir(PF3)4* + H*", "rev-vdW-DF2": [-0.49, 0.25, 10.6, 11.0, 11.3], "r²SCAN+rVV10": [-0.73, 0.21, 11.1, 11.4, 11.6], "optB88-vdW": [-0.31, 0.31, 9.9, 10.4, 10.8], "RPBE": [0.19, 0.53, 7.7, 8.6, 9.2], "bonds_at_the_saddle": "Ir–H 2.33 Å", "log10_prefactor": 13.2}], "Si2Cl6*": [{"step": "Si2Cl6* → Si2Cl6(g)", "rev-vdW-DF2": [0.56, 0.56, 11.6, 12.4, 13.0], "r²SCAN+rVV10": [0.66, 0.66, 10.5, 11.5, 12.2], "optB88-vdW": [0.72, 0.72, 9.9, 11.0, 11.8], "RPBE": [-0.4, 0.0, 13.0, 13.1, 13.1], "log10_prefactor": 17.3}, {"step": "Si2Cl6* → SiCl2SiCl3* + Cl*", "values": "as above"}, {"step": "Si2Cl6* → 2 SiCl3*", "note": "Its top isn't a converged saddle, but is held where a learned potential's was.", "rev-vdW-DF2": [-2.55, 4.4, 5.8, 6.8], "r²SCAN+rVV10": [-2.87, 0.82, 3.8, 5.3, 6.4], "optB88-vdW": [-2.31, 0.82, 3.8, 5.3, 6.4], "RPBE": [-1.76, 1.14, 0.4, 2.5, 4.0], "log10_prefactor": 12.6}], "H2*": [{"step": "H2* → H2(g)", "values": "as above"}, {"step": "H2* → 2 H*", "values": "as above"}], "PF3*": [{"step": "PF3* → PF2* + F*", "rev-vdW-DF2": [-1.17, 0.36, 8.4, 9.0, 9.5], "r²SCAN+rVV10": [-1.25, 0.43, 7.7, 8.4, 9.0], "optB88-vdW": [-1.17, 0.37, 8.3, 8.9, 9.4], "RPBE": [-1.17, 0.47, 7.2, 8.0, 8.6], "bonds_at_the_saddle": "P–F 1.75 Å", "log10_prefactor": 12.2}, {"step": "PF3* → PF3(g)", "values": "as above"}]}, "the_precursor_alone": {"about": "One dose and purge of the precursor on the clean face at 400 °C, in rev-vdW-DF2's simulation.", "gases_given_off_less_taken_up_per_nm2": {"PF3(g)": 0.85, "IrH(PF3)4(g)": -0.62, "H2(g)": 0.31}, "left_on_each_nm2": {"F*": 3.9, "P*": 1.3, "Ir(PF3)*": 0.34}, "one_of_its_routes": "IrH(PF3)4(g) → Ir(PF3)* + 3 PF3(g) + 1/2 H2(g)", "steps": [{"step": "IrH(PF3)4(g) → IrH(PF3)4*", "values": "as above"}, {"step": "IrH(PF3)4* → IrH(PF3)3* + PF3*", "values": "as above"}, {"step": "IrH(PF3)3* → Ir(PF3)3* + H*", "values": "as above"}, {"step": "Ir(PF3)3* → Ir(PF3)2* + PF3*", "values": "as above"}, {"step": "Ir(PF3)2* → Ir(PF3)* + PF3*", "values": "as above"}, {"step": "PF3* → PF3(g)", "times": "3", "values": "as above"}, {"step": "2 H* → H2*", "times": "1/2", "values": "as above"}, {"step": "H2* → H2(g)", "times": "1/2", "values": "as above"}]}, "by_thermodynamics": {"about": "Each reactant's most favourable overall reaction by itself or with the film, whatever its rate, among the calculated solids and this network's gases, by rev-vdW-DF2's free energy at 300 °C.", "IrH(PF3)4": {"reaction": "4 IrSi(s) + IrH(PF3)4(g) → Ir3Si(s) + 2 IrP2(s) + 3 SiF4(g) + 1/2 H2(g)", "electronic energy, and free energy at 200, 300 and 400 °C with each gas at 1 bar, in eV": {"rev-vdW-DF2": [-8.66, -10.08, -10.34, -10.6], "r²SCAN+rVV10": [-8.71, -10.13, -10.39, -10.65], "optB88-vdW": [-8.94, -10.36, -10.62, -10.88], "RPBE": [-7.83, -9.25, -9.51, -9.77]}, "agreement": "The functionals agree on the sign at 300 °C, where they differ by up to 1.11 eV, or 11% of its mean size."}, "Si2Cl6": {"reaction": "2 IrSi(s) + Si2Cl6(g) → 1/2 Ir4Si5(s) + 3/2 SiCl4(g)", "electronic energy, and free energy at 200, 300 and 400 °C with each gas at 1 bar, in eV": {"rev-vdW-DF2": [-0.34, -0.56, -0.59, -0.63], "r²SCAN+rVV10": [-0.44, -0.66, -0.7, -0.73], "optB88-vdW": [-0.28, -0.49, -0.53, -0.57], "RPBE": [-0.38, -0.59, -0.63, -0.67]}, "agreement": "The functionals agree on the sign at 300 °C, where they differ by up to 0.17 eV, or 28% of its mean size."}, "H2": "none"}, "decomposition_in_the_gas": {"method": "Single points in Gaussian bases in our DFT code, on PBE0-D3(BJ) structures, for the single steps that a search with the learned potential OrbMol-v2 found likeliest. Saddles have transition-state theory's rates, and bonds that break without one a ceiling, from rejoining at every collision. The rates are for 10 Pa of the vapour in 100 Pa of N2, and are forward ones alone, so less is lost where the products rejoin. Surfaces, chains and routes of several steps aren't counted, and can be far faster. Against 5 measured rates of silanes' and aluminium alkyls' eliminations at high pressure, the rates were off by a mean factor of 18.1 in ωB97M-V, 19.8 in PBE0-D3(BJ) and 86.0 in r²SCAN-D4. As free-energy barriers, in ωB97M-V, 8 differences between them of over 0.2 eV (0.68 on average) were 29% off, and 100% had the right sign. So ωB97M-V missed our pass mark (tenfold, with differences under 50% off and 85% right in sign). No transition metal's rate was checked, nor the slowing at low pressure. These rates aren't in the simulation.", "IrH(PF3)4": {"fastest_at_400_°C": "IrH(PF3)4 → IrH(PF3)3 + PF3", "log10 of a ceiling on the calculated channels' forward rate per second at 200, 300 and 400 °C": {"ωB97M-V": [1.5, 4.7, 6.4], "PBE0-D3(BJ)": [0.6, 4.0, 6.1], "r²SCAN-D4": [0.6, 4.0, 6.1], "ωB97M(2)": [0.8, 4.2, 6.2], "CCSD(T)": [2.3, 5.4, 6.5]}}, "Si2Cl6": {"fastest_at_400_°C": "Si2Cl6 → SiCl4 + SiCl2", "log10 of the calculated channels' forward rate per second at 200, 300 and 400 °C": {"ωB97M-V": [-7.2, -3.5, -1.0], "PBE0-D3(BJ)": [-7.7, -3.9, -1.3], "r²SCAN-D4": [-7.7, -4.0, -1.3], "ωB97M(2)": [-8.3, -4.4, -1.7], "CCSD(T)": [-8.8, -4.8, -2.1]}}, "H2": {"fastest_at_400_°C": "H2 → 2 H", "log10 of a ceiling on the calculated channels' forward rate per second at 200, 300 and 400 °C": {"ωB97M-V": [-39.8, -31.6, -25.8], "PBE0-D3(BJ)": [-38.0, -30.1, -24.5], "r²SCAN-D4": [-39.4, -31.3, -25.6], "ωB97M(2)": [-39.8, -31.6, -25.8], "CCSD(T)": [-40.2, -31.9, -26.1]}}}}, "simulated_growth": {"about": "Simulated every 25 °C. Growth is the metal's atoms a nm² in the last cycle, and counts from 0.15. It's unlimited, as in chemical vapour deposition, if it's over 30 or if a dose of the precursor by itself still deposits over a quarter as much after 200 to 1,900 s of it, on the shared steps, which lack any traps or routes that this cycle's add. That deposit may then still be changing, by tenfold or more. What one reactant deposits otherwise is named at about that share, and etching is a net loss of the metal. Such rates assume an endless supply of gas. Self-limited growth needn't be saturated, since the cycle may clear the residues that stop a reactant by itself. A window is where growth is self-limited, the metal's share of the deposit is within 9 at.% of the film's, the precursor doesn't go on depositing with its residues, and no foreign solid is named. One is named only if it's favoured at the end of every dose (in unlimited growth, of the precursor's), among the elements and the incomplete set of compounds, nearly all binary, that were calculated. The face also has to hold over one atom a nm² of each of its foreign elements, even if only in whole ligands, so a solid may be favoured within a window too. Of several, the one that gains most for each of its atoms is named, though another may be more stable. All four functionals put every checked deposition from a halide, a carbonyl or RuO4 too far uphill, by about half of its enthalpy's mean size, so a lack of growth, or etching, may be false even where they agree.", "doubt": "At 625 °C in r²SCAN+rVV10 the deposit's ratio of Si to Ir is over an eighth off 1, so some or all of it is another silicide or the metal, though it counts as IrSi. Any metal from the precursor by itself grows at this compound face's rates, though it would soon cover the face, so such growth may be false. Near or below the simulated amounts of P*, DFT's layers rebuild the face or react, so their saturation is unsure, and a real face may go on reacting.", "rev-vdW-DF2": {"outcomes": {"50 to 250 °C": "no growth of IrSi, with solid IrP2 favoured", "275 to 300 °C": "no growth of IrSi", "325 °C": "no growth of IrSi, with solid IrP2 favoured", "350 to 575 °C": "no growth of IrSi", "600 °C": "self-limited growth", "625 to 650 °C": "self-limited growth; the precursor by itself deposits more if its residues can form Ir2P"}, "°C": [100, 150, 200, 250, 300, 350, 400], "Ir in a cycle": [0, 0, 0, 0, 0.022, 0.073, 0.034], "Si in a cycle": [0, 0, 0, 0, 0.022, 0.075, 0.039], "Ir from the precursor alone": [0, 0, 0, 0, 0, 0.027, 0.026], "still_changing_in_the_last_cycle": "350 to 425 °C", "earlier_cycles_that_did_grow_where_the_last_doesn't,_if_ten_or_more": {"375 °C": 28, "400 °C": 38}, "at_400_°C_where_the_cycles_give_no_growth": {"left_on_each_nm2": {"P*": 10, "Si*": 2.5, "SiF*": 0.095, "SiF2*": 0.066}, "most_limiting_step": "PH3* → PH3(g), in the dose and purge of H2. Its barrier on the bare face is 1.24 eV. Made ten times faster both ways, it raises the growth a few cycles later from 0.031 to 0.061, the most of 23 tried that pile up no residue. Over the last 20 of 200 more cycles the mean growth is 0.084 with that haste, and 0.025 without."}}, "r²SCAN+rVV10": {"outcomes": {"50 to 300 °C": "no growth of IrSi, with solid IrP2 favoured", "325 to 350 °C": "no growth of IrSi", "375 to 400 °C": "no growth of IrSi, with solid IrP2 favoured", "425 to 600 °C": "no growth of IrSi", "625 °C": "self-limited growth", "650 °C": "self-limited growth; the precursor by itself deposits more if its residues can form Ir2P"}, "°C": [100, 150, 200, 250, 300, 350, 400], "Ir in a cycle": [0, 0, 0, 0, 0, 0.015, 0.048], "Si in a cycle": [0, 0, -0.0055, 0, 0.015, 0.018, 0.052], "Ir from the precursor alone": [0, 0, 0, 0, 0, 0, 0.032], "still_changing_in_the_last_cycle": "275 to 300, 400 to 425 and 475 °C", "where_the_film_loses_almost_only_Si,_which_can't_last": "200 to 225 °C", "at_400_°C_where_the_cycles_give_no_growth": {"left_on_each_nm2": {"P*": 9.1, "SiF2*": 4.5, "Ir(PF3)*": 0.31, "F*": 0.065}}}, "optB88-vdW": {"outcomes": {"50 to 225 °C": "no growth of IrSi, with solid IrP2 favoured", "250 to 450 °C": "no growth of IrSi", "475 to 575 °C": "self-limited growth", "600 °C": "self-limited growth; the precursor by itself deposits more if its residues can form IrP2", "625 to 650 °C": "self-limited growth, with solid IrP2 favoured; the precursor by itself deposits more if its residues can form IrP2"}, "°C": [100, 150, 200, 250, 300, 350, 400], "Ir in a cycle": [0, 0, 0, 0, 0.05, 0.12, 0.05], "Si in a cycle": [0, 0, 0, 0.012, 0.054, 0.13, 0.06], "Ir from the precursor alone": [0, 0, 0, 0, 0.0054, 0.025, 0.039], "still_changing_in_the_last_cycle": "325 to 400 °C", "earlier_cycles_that_did_grow_where_the_last_doesn't,_if_ten_or_more": {"325 °C": 69, "350 °C": 81, "375 °C": 53, "400 °C": 39}, "at_400_°C_where_the_cycles_give_no_growth": {"left_on_each_nm2": {"P*": 10, "Si*": 2.6}, "most_limiting_step": "PH3* → PH3(g), in the dose and purge of H2. Its barrier on the bare face is 1.19 eV. Made ten times faster both ways, it raises the growth a few cycles later from 0.05 to 0.13, the most of 21 tried that pile up no residue. Over the last 20 of 200 more cycles the mean growth is 0.2 with that haste, and 0.049 without."}}, "RPBE": {"outcomes": {"50 to 650 °C": "no growth of IrSi"}, "°C": [100, 150, 200, 250, 300, 350, 400], "Ir in a cycle": [0, 0, 0, 0, 0, 0, 0], "Si in a cycle": [0, 0, 0, 0, 0, 0, 0], "Ir from the precursor alone": [0, 0, 0, 0, 0, 0, 0], "at_400_°C_where_the_cycles_give_no_growth": {"left_on_each_nm2": {}}}, "rev-vdW-DF2, if every adsorbate crowds every other": {"50 to 575 °C": "no growth of IrSi, with solid IrP2 favoured", "600 to 625 °C": "no growth of IrSi, with solid IrP2 favoured; the precursor by itself deposits more if its residues can form Ir2P", "650 °C": "self-limited growth, off the film's composition, with solid IrP2 favoured; the precursor by itself deposits more if its residues can form Ir2P"}, "rev-vdW-DF2, if a metal atom can join or leave the film with one halogen, as at a kink": {"50 to 250 °C": "no growth of IrSi, with solid IrP2 favoured", "275 to 300 °C": "no growth of IrSi", "325 °C": "no growth of IrSi, with solid IrP2 favoured", "350 to 575 °C": "no growth of IrSi", "600 °C": "self-limited growth", "625 to 650 °C": "self-limited growth; the precursor by itself deposits more if its residues can form Ir2P"}}, "one_simulated_cycle": {"about": "Cycle 86 of rev-vdW-DF2's simulation at 600 °C, on each nm². Only the largest amounts are given.", "doses": [{"dose": "IrH(PF3)4", "gases_given_off_less_taken_up": {"PF3(g)": 0.7, "IrH(PF3)4(g)": -0.19, "H2(g)": 0.093, "SiF2(g)": 0.059}, "left_after_its_purge": {"P*": 10, "Si*": 1.6}, "change_in_solids": {"IrSi(s)": 0.23}}, {"dose": "Si2Cl6", "gases_given_off_less_taken_up": {"SiCl2(g)": 0.42, "Si2Cl6(g)": -0.34}, "left_after_its_purge": {"P*": 10, "Si*": 1.6, "Cl*": 1.1, "SiCl*": 0.065}, "change_in_solids": {"IrSi(s)": -0.27, "Ir4Si5(s)": 0.037, "Ir3Si4(s)": 0.027}}, {"dose": "H2", "gases_given_off_less_taken_up": {"HCl(g)": 1.2, "H2(g)": -0.66, "PH3(g)": 0.045, "HF(g)": 0.0063}, "left_after_its_purge": {"P*": 10, "Si*": 1.8}, "change_in_solids": {"IrSi(s)": 0.2, "Ir4Si5(s)": -0.028, "Ir3Si4(s)": -0.021}}]}, "simulated_window_up_to_400_°C": {"rev-vdW-DF2": "none", "r²SCAN+rVV10": "none", "optB88-vdW": "none", "RPBE": "none", "agreement": "No functional has one.", "rev-vdW-DF2, if every adsorbate crowds every other": "none", "rev-vdW-DF2, if a metal atom can join or leave the film with one halogen, as at a kink": "none"}}